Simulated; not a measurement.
{"formula": "C7H6N4NiS2", "space_group": "P2_1/c", "property": "band gap", "method": {"name": "HSE06, without phonons or spin–orbit coupling", "program": "dft", "known_error": "In our tests on 44 magnetic insulators of 3d metals, HSE06 missed the measured gap, mostly an edge of absorption, by 0.7 eV on average, and was usually too wide."}, "notes": ["HSE06 can open a false gap in a magnetic chalcogenide, pnictide or intermetallic compound of V, Cr, Fe, Co or Ni that is really a metal, or make a real gap far too wide: in one of our tests three times the measured one.", "Excitations within a partly filled d shell can absorb light far below this gap.", "Coordinates of k are in the reciprocal axes of the conventional cell.", "The remaining notes are on the crystal's structure and ground state.", "r²SCAN+rVV10 can choose the wrong magnetic order, or give one to a crystal that really has none."], "values": {"band_gap_eV": 3.2, "gap_type": "indirect", "valence_top_at": "zone-boundary point k = (0.5, 0, −0.5)", "conduction_bottom_at": "zone-boundary point k = (0, 0.5, 0)", "least_direct_gap_eV": 3.31, "least_direct_gap_at": "zone-boundary point k = (0.5, 0, −0.5)"}, "structure": {"cell": {"a": 14.101, "b": 5.58, "c": 13.615, "beta": 101.85}, "sites": [["Ni", "2a", 0, 0, 0], ["Ni", "2b", 0.5, 0, 0], ["C", "4e", 0.0043, 0.0149, 0.6116], ["C", "4e", 0.1876, 0.5418, 0.4318], ["C", "4e", 0.203, 0.195, 0.1876], ["C", "4e", 0.2263, 0.104, 0.0924], ["C", "4e", 0.2841, 0.5446, 0.4256], ["C", "4e", 0.3239, 0.0991, 0.0849], ["C", "4e", 0.473, 0.5129, 0.884], ["N", "4e", 0.0042, 0.7084, 0.9218], ["N", "4e", 0.1577, 0.0299, 0.0146], ["N", "4e", 0.3529, 0.0251, 0.0032], ["N", "4e", 0.4728, 0.7085, 0.915], ["H", "4e", 0.1325, 0.6002, 0.369], ["H", "4e", 0.1402, 0.1073, 0.2061], ["H", "4e", 0.187, 0.113, 0.6811], ["H", "4e", 0.2657, 0.1715, 0.2488], ["H", "4e", 0.3073, 0.6045, 0.3588], ["H", "4e", 0.3794, 0.1554, 0.148], ["S", "4e", 0.0192, 0.7465, 0.6591], ["S", "4e", 0.474, 0.2599, 0.341]], "relaxed_in": "r²SCAN+rVV10", "starting_structure": "a measured one from the Crystallography Open Database"}, "ground_state": {"method": "r²SCAN+rVV10", "program": "dft", "energy_above_hull_meV_per_atom": 245, "band_gap_eV": 1.98, "magnetic_order": "antiferromagnetic"}, "run_times": {"this_property": ["HSE06 single point with band energies (80 atoms, 4 k-points, bands at 6 k-points, spin-polarised): 77 s on 32 vCPUs (AMD EPYC)."]}}